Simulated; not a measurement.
{"formula": "Ir3Zn2", "space_group": "R-3m", "property": "relaxed structure and formation energy", "method": {"name": "r²SCAN", "program": "dft", "known_error": "On alloys and other crystals with few anions or none in our tests, it missed measured formation enthalpies by 0.05 eV per atom and volumes by 1.5% on average. Its competing phases and elements may have used any of our builds. Put on one zero, their energies agreed within 0.13 meV per atom in nine of ten, but about one magnetic run in fifty ended in another state."}, "notes": ["A learned potential took the relaxation's first steps, and DFT finished it. No distortion of lower symmetry was looked for, except any that an order of spins or orbitals brings, so the crystal may be unstable against one.", "The values with spin–orbit coupling rest on a further run, with no atom moved. All the others leave it out.", "The hull is built from a list of measured and predicted phases of these elements, in the same method. Most of those were relaxed by a learned potential and then loosely by DFT, which in a few left the potential's cell as it was.", "In our tests the cohesive energies of 22 transition metals missed by 0.4 eV per atom on average, and a compound carries its elements' errors in proportion.", "The states at the Fermi level are averaged over about 0.1 eV.", "A label such as Ir1 counts that element's sites, in the structure's order.", "The formation energy is relative to fcc Ir and hcp Zn.", "Our list of phases has no other structure of this formula, so none was compared."], "structure": {"cell": {"a": 2.746, "c": 31.96}, "sites": [["Ir", "3a", 0, 0, 0], ["Ir", "6c", 0, 0, 0.2008], ["Zn", "6c", 0, 0, 0.3995]], "relaxed_in": "r²SCAN", "before_relaxation": {"source": "a calculated one from the Alexandria database", "space_group": "R-3m", "cell": {"a": 2.773, "c": 32.269}, "sites": [["Ir", "3a", 0, 0, 0], ["Ir", "6c", 0, 0, 0.2006], ["Zn", "6c", 0, 0, 0.3994]]}}, "values": {"formation_energy_eV_per_atom": -0.142, "energy_above_hull_meV_per_atom": 50, "cohesive_energy_eV_per_atom": 5.01, "band_gap_eV": 0.0, "states_at_fermi_level_per_eV_per_atom": 0.44, "unenhanced_sommerfeld_coefficient_mJ_per_K2_per_mol_of_atoms": 1.03, "density_g_per_cm3": 16.89, "volume_Å3_per_atom": 13.91, "magnetic_order": "none", "formation_energy_with_spin_orbit_eV_per_atom": -0.145, "band_gap_with_spin_orbit_eV": 0.0, "states_at_fermi_level_with_spin_orbit_per_eV_per_atom": 0.39, "dimensions_of_bonding": 3, "is_polar": false, "nearest_neighbours_Å": {"Ir–Zn": 2.64}, "neighbours": {"Ir1": "6 Zn at 2.64 Å and 6 Ir at 2.75 Å [cuboctahedron]", "Ir2": "3 Zn at 2.65 Å and 9 Ir (3 at 2.70 and 6 at 2.75 Å) [cuboctahedron]", "Zn": "6 Ir (3 at 2.64 and 3 at 2.65 Å) and 6 Zn at 2.75 Å [cuboctahedron]"}, "lowest_mixture_of_other_formulas": [{"formula": "IrZn", "space_group": "C2/m", "share_of_atoms": 0.6, "formation_energy_eV_per_atom": -0.24, "structure_is_from": "OQMD"}, {"formula": "Ir3Zn", "space_group": "Imm2", "share_of_atoms": 0.4, "formation_energy_eV_per_atom": -0.122, "structure_is_from": "OQMD"}], "energy_above_that_mixture_meV_per_atom": 50}, "notes_on_the_results": {"notes": ["The relaxed crystal is itself among the listed phases, one from Alexandria.", "No lower state came from starting with parallel or opposed spins."]}, "run_times": {"relaxation_and_ground_state": ["The learned potential PET-MAD, first guess at the structure, which DFT may not use (5 atoms): 12 s on 4 vCPUs (AMD EPYC).", "r²SCAN single point, 11 runs: from 6 s (5 atoms, 578 k-points, light settings) to 13 s (5 atoms, 675 k-points, spin-polarised, light settings) on 4 vCPUs (AMD EPYC), summing to 1.7 min.", "r²SCAN single point, 2 runs (10 atoms, 392 k-points, spin-polarised, light settings): 7 to 10 s each on 16 vCPUs (AMD EPYC).", "r²SCAN relaxation (5 atoms, 675 k-points, 5 steps): 11 s on 4 vCPUs (AMD EPYC).", "r²SCAN single point with band energies (5 atoms, 675 k-points, bands at 315 k-points): 17 s on 4 vCPUs (AMD EPYC).", "r²SCAN single point with density of states (5 atoms, 289 k-points, 2,312-point k-mesh for the density of states): 14 s on 4 vCPUs (AMD EPYC).", "r²SCAN+SOC single point with density of states (5 atoms, 289 k-points, 2,312-point k-mesh for the density of states): 17 s on 16 vCPUs (AMD EPYC).", "Together these used 20 vCPU-minutes."]}}